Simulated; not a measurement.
{"film": "amorphous In–Ga oxide (In:Ga = 1:1)", "defect": "an oxygen vacancy", "method": "Plane-wave PAW DFT in VASP 6.6.1, with the potentials In_d, Ga_d_GW, Zn, O and H, at 450 eV, in a periodic amorphous cell of about 72 metal atoms, made self-consistent at the one k-point (¼, ¼, ¼). Each run begins with a rough one in PBEsol, which in a charged cell gives a BRMIX warning, as it starts from neutral atoms. Every run is a single point at a structure that r²SCAN relaxed in our DFT code, in a cell that a learned potential had quenched. A defect's structure is a minimum from a search about one site. It needn't be the lowest there, nor its charge the stable one. The cell has one defect for about 100 O, and a uniform background cancels any charge. Its O are matched to the perfect film's by the least movement, which also names any vacant site, and a distance from the defect is from the nearest of that site and its H. r²SCAN and LAK are meta-GGAs, and HSE06 is a screened hybrid. A quadrupole coupling, as NMR sees it, is C_Q = eQV_zz/h, where V_zz is the largest principal value in size of the electric field gradient at the nucleus, with the atoms at rest and no spin. η is that tensor's asymmetry, from 0 to 1, and near 1 the sign of C_Q means little. Q is 2.85783 for ²H, −25.58 for ¹⁷O, 772 for ¹¹⁵In, 107 for ⁷¹Ga and 122 for ⁶⁷Zn, in mb (Pyykkö, Mol. Phys. 116, 1328, 2018), the last good to 8%. The cores are frozen, so their polarisation is left out. The atoms described are any H, any hydroxyl's O, the nearest metal to any H on metal and, where electrons are trapped, the nearby metal or pair of metals whose spheres gain most s electrons in r²SCAN. Beside an H, those must also match the metals that hold the electrons in our DFT code. If that leaves no O or no metal, the most changed one is added, which is that within 4 Å whose 1s level the defect moves most, up or down. In, Ga and Zn count as bonded to O within 2.65, 2.35 and 2.5 Å, and to H within 2.45, 2.2 and 2.25, and H to O within 1.3.", "film's_making": "The film is modelled by 8 cubic, periodic and stoichiometric cells of 180 atoms, with no surface and no hydrogen of their own. A learned potential cooled each from a melt, at 10 K/ps from 1,900 to 700 K, at no pressure. r²SCAN relaxed the cells to zero pressure, though a cube keeps a shear stress of about 1 GPa, and aged them: it put a vacancy (neutral, and +2) or a proton at each O, or a hydride beside each metal atom, relaxed, undid that and relaxed again, and kept any form that was over 0.04 eV lower with no O–O or metal–metal bond. A wider search can still find lower ones. A sputtered or ALD film isn't made so, and its structure may differ.", "known_errors": "Against PySCF's r²SCAN with all electrons in 11 small molecules, the gradients at In, Ga and Zn were on average 10 to 12% too small with the usual potentials, and 2 to 4% with semicore ones, which free the next s and p shells. With either they were about 4% too small at O, and 3% too large at H. In four cells of amorphous InGaZnO₄, semicore potentials raised In's by 10%, Ga's by 9% and Zn's by 4%. No value here is corrected for that. In five defects' cells with the usual potentials, a cutoff of 600 eV or four k-points moved an element's in r²SCAN by under 1% on average. No larger cell was tried, and no second code has repeated a film.", "lab_check": "Against seven measured couplings of Zn, Ga and O in crystalline oxides and hydroxides, r²SCAN's median miss was 20%, which misses our bar of 15%, LAK's 20% and HSE06's 18%. r²SCAN's were 20 to 26% too small at three Ga, 43% at the one Zn, and up to 17% too large at three O. With semicore potentials, which we tried afterwards, its median miss was 18%. We found none at In or H, or in a film.", "series": "Quadrupole couplings: oxygen vacancies in amorphous In–Ga oxide (In:Ga = 1:1)", "cell": {"name": "cell 8, site 73", "atoms_with_no_defect": "In36 Ga36 O108", "side_Å": 13.16, "film's_density_g/cm³": 6.02}, "charge": "0", "metals_about_the_vacant_site_in_the_perfect_film": "In2Ga", "atoms_within_4_Å_of_the_defect_or_described_below,_by_their_numbers_in_this_cell,_xyz_in_Å": "the vacant site: 0.00 0.00 0.00; Ga 62: 0.36 -0.29 1.55; In 16: 1.17 -1.11 -1.16; In 12: -2.13 -0.40 -0.63; O 161: -1.00 -1.31 -2.17; O 162: -2.67 0.54 1.11; O 170: -0.50 0.82 2.82; O 166: 2.24 -0.28 2.08; O 106: 1.41 -2.75 0.24; O 89: -1.86 -2.54 0.19; O 96: -1.96 1.61 -1.91; O 99: 0.07 -1.71 2.72; O 95: 3.02 -0.03 -1.38; O 121: 2.38 2.31 0.44; O 176: -0.21 3.28 0.80; In 2: -1.59 2.44 2.19; In 5: -0.42 -3.32 1.54; Ga 64: 2.65 1.51 2.12; In 35: -1.35 3.38 -0.91; Ga 46: 3.21 1.73 -1.10", "nuclei": [{"nucleus": "¹⁷O of atom 161", "is": "the most changed O within 4 Å", "neighbours_(and_how_many_O_each_metal_has)": "Ga at 1.92 Å (5 O), In at 2.11 Å (5 O), In at 2.23 Å (6 O), In at 2.40 Å (4 O)", "from_the_defect_Å": 2.73, "in_the_perfect_film": "Ga at 1.89 Å (5 O), In at 2.16 Å (6 O), In at 2.20 Å (6 O), In at 2.37 Å (5 O)", "moved_from_there_Å": 0.06, "in_the_perfect_film_in_r²SCAN": {"C_Q_MHz": -2.3, "η": 0.38}, "C_Q_MHz": {"r²SCAN": -2.25, "LAK": -2.14, "HSE06": -2.29}, "η": {"r²SCAN": 0.23, "LAK": 0.16, "HSE06": 0.26}}, {"nucleus": "⁷¹Ga of atom 62", "is": "a metal with a share of the trapped electrons", "neighbours": "O at 1.86, 1.89 and 1.95 Å; nearest metal In at 2.95 Å", "from_the_defect_Å": 1.62, "in_the_perfect_film": "O at 1.83, 1.83, 1.84 and 1.89 Å; nearest metal Ga at 2.93 Å", "moved_from_there_Å": 0.24, "s_electrons_gained_in_r²SCAN": 0.08, "in_the_perfect_film_in_r²SCAN": {"C_Q_MHz": -16.0, "η": 0.91}, "C_Q_MHz": {"r²SCAN": -16.4, "LAK": -17.9, "HSE06": -17.0}, "η": {"r²SCAN": 0.7, "LAK": 0.64, "HSE06": 0.69}}, {"nucleus": "¹¹⁵In of atom 16", "is": "a metal with a share of the trapped electrons", "neighbours": "O at 2.08, 2.16, 2.18 and 2.40 Å; nearest metal Ga at 2.95 Å", "from_the_defect_Å": 1.98, "in_the_perfect_film": "O at 2.05, 2.11, 2.13, 2.15 and 2.37 Å; nearest metal In at 3.26 Å", "moved_from_there_Å": 0.16, "s_electrons_gained_in_r²SCAN": 0.07, "in_the_perfect_film_in_r²SCAN": {"C_Q_MHz": -260, "η": 0.72}, "C_Q_MHz": {"r²SCAN": -211, "LAK": -218, "HSE06": -224}, "η": {"r²SCAN": 0.86, "LAK": 0.81, "HSE06": 0.84}}], "other_atoms_within_4_Å": {"columns": "the atom (and its neighbours), its distance from the defect in Å, C_Q in MHz in the perfect film in r²SCAN, the same here in r²SCAN, LAK and HSE06, and η here in r²SCAN", "rows": ["In 12 (5 O, was 6 O) 2.25 283 -322 -319 -340 0.69", "O 162 (In2Ga) 2.94 5.55 5.96 5.56 6.21 0.49", "O 170 (InGa2) 2.98 6.01 6.19 5.80 6.40 0.30", "O 166 (In2Ga2, was InGa2) 3.07 4.05 3.82 3.63 3.94 0.57", "O 106 (In4, was In3) 3.10 3.56 3.56 3.35 3.69 0.43", "O 89 (In4) 3.15 -1.62 -1.65 -1.56 -1.76 0.62", "O 96 (In3Ga) 3.18 1.46 1.24 1.11 1.37 0.74", "O 99 (In2Ga) 3.22 4.15 3.92 3.64 4.07 0.71", "O 95 (InGa2) 3.33 5.82 6.01 5.56 6.18 0.29", "O 121 (InGa2) 3.35 5.22 5.04 4.78 5.17 0.42", "O 176 (In3) 3.38 6.02 5.79 5.38 6.06 0.41", "In 2 (6 O) 3.64 179 195 194 204 0.59", "In 5 (5 O) 3.69 -159 -162 -161 -170 0.49", "Ga 64 (4 O) 3.71 17.4 -18.5 -18.5 -19.4 0.98", "In 35 (5 O) 3.76 -151 147 144 155 0.90", "Ga 46 (4 O) 3.81 -18.9 -18.4 -18.4 -19.2 0.90"]}, "run_times": ["r²SCAN ground state, with core levels and field gradients, in VASP, 2 runs (179 to 180 atoms): 538 to 702 s each on 16 vCPUs (AMD EPYC, Intel Xeon).", "LAK ground state, with core levels and field gradients, in VASP (179 atoms): 1,549 s on 16 vCPUs (Intel Xeon).", "HSE06 ground state, with core levels and field gradients, in VASP (179 atoms): 3,141 s on 16 vCPUs (AMD EPYC)."]}